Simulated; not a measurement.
{"formula": "Sb2Se3", "space_group": "Pnma", "property": "spin–orbit splittings at the band edges", "method": {"name": "r²SCAN with spin–orbit coupling", "program": "dft", "known_error": "In our tests on 11 semiconductors with no atom heavier than tellurium, r²SCAN's split-off energies were typically 5% under the measured ones (in Carrier and Wei, arXiv:cond-mat/0403409), while its gaps are usually too narrow, and its spin splittings have had only one test against measurement (Sakano et al., arXiv:1205.3005)."}, "notes": ["The bands, and so the gap, were made self-consistent with spin–orbit coupling, with no atom moved.", "The crystal has an inversion, which with time reversal keeps every level twofold, so no band's spins are split.", "The remaining notes are on the crystal's structure and ground state.", "A crystal with this formula and space group has been made, but this one began from another, predicted structure, and needn't have the same arrangement of atoms.", "Without spin–orbit coupling, a narrow gap in r²SCAN+rVV10 of a compound of Sb, Te, Hg or Tl can be too wide as well as too narrow."], "caution": "The crystal's structure or ground state is in some doubt; see the notes after the results.", "structure": {"cell": {"a": 12.557, "b": 3.818, "c": 12.446}, "sites": [["Sb", "4c", 0.0339, 0.25, 0.2383], ["Sb", "4c", 0.2453, 0.25, 0.442], ["Se", "4c", 0.1109, 0.25, 0.961], ["Se", "4c", 0.2403, 0.25, 0.2336], ["Se", "4c", 0.485, 0.25, 0.8837]], "relaxed_in": "r²SCAN+rVV10", "starting_structure": "a calculated one from the Alexandria database"}, "values": {"r²SCAN_gap_without_the_coupling_eV": 0.63, "r²SCAN_gap_with_the_coupling_eV": 0.57, "valence_top_at": "Γ", "conduction_bottom_at": "Γ", "valence_spin_splitting_meV": 0, "valence_spin_splitting_coefficient_α_eV_Å": 0, "conduction_spin_splitting_meV": 0, "conduction_spin_splitting_coefficient_α_eV_Å": 0}, "measured": ["Measured: band gap 1.18 eV (298 K).", "Measured: band gap 1.2 eV (300 K).", "Measured: band gap 1.2 eV (orthorhombic, 0 K, approximate)."], "ground_state": {"method": "r²SCAN+rVV10", "program": "dft", "energy_above_hull_meV_per_atom": 67, "magnetic_order": "none"}, "notes_on_the_results": {"notes": ["Without the coupling, neither edge is a threefold level that lies clear of the other bands, so no split-off energy is given.", "The remaining notes are on the crystal's structure and ground state.", "The crystal lies 67 meV per atom above another structure of this formula, a measured one (COD 1537807) in space group Pnma too but with its atoms arranged differently."]}, "run_times": {"this_property": ["r²SCAN single point (20 atoms, 20 k-points): 20 s on 4 vCPUs (AMD EPYC).", "r²SCAN single point (20 atoms, 90 k-points): 13 s on 16 vCPUs (AMD EPYC).", "r²SCAN single point with band energies (20 atoms, 40 k-points, bands at 74 k-points): 32 s on 16 vCPUs (AMD EPYC).", "r²SCAN single point with band energies (20 atoms, 40 k-points, bands at 4 k-points): 30 s on 4 vCPUs (AMD EPYC).", "r²SCAN+SOC single point with band energies (20 atoms, 32 k-points, with a search for the band edges over many further k-points): 50 s on 16 vCPUs (AMD EPYC).", "Together these used 29 vCPU-minutes."]}}